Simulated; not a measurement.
{"formula": "Ni2IrCu", "space_group": "Cmmm", "property": "Mössbauer parameters", "of": {"nucleus": "193Ir"}, "method": {"name": "r²SCAN", "program": "dft", "known_error": "These runs use the DFT code's usual PAW data, as the ground state did."}, "notes": ["The hyperfine field rests on the calculated magnetic order, leaves out its orbital and dipolar parts, which can be as large, and isn't given as a value. It has hardly been tested at this nucleus, and may be several times off.", "Spin–orbit coupling is left out, which can move the gradients at and beside Ir. In our tests it moved some heavy elements' by next to nothing, and Bi's in Bi₂Se₃ by over half.", "The gradients are those of the magnetic state, whose order, uneven filling of the orbitals or slight distortion can give a site a gradient or an asymmetry that the structure's symmetry forbids.", "The remaining notes are on the crystal's structure and ground state.", "r²SCAN can give a metal moments that are too large, or that the real one lacks, and can choose the wrong order."], "structure": {"cell": {"a": 5.128, "b": 7.179, "c": 2.568}, "sites": [["Ni", "4e", 0.25, 0.25, 0], ["Ir", "2c", 0.5, 0, 0.5], ["Cu", "2d", 0, 0, 0.5]], "relaxed_in": "r²SCAN", "starting_structure": "a calculated one from the Alexandria database"}, "values": {"sites": {"Ir": {"isomer_shift_mm_per_s": 1.05, "quadrupole_splitting_mm_per_s": 0.39, "Vzz_1e21_V_per_m2": 2.42, "asymmetry": 0.51, "Vzz_axis": "along c (towards a neighbouring Ir)", "contact_hyperfine_field_T": null}}}, "ground_state": {"method": "r²SCAN", "program": "dft", "energy_above_hull_meV_per_atom": 43, "magnetic_order": "ferromagnetic"}, "notes_on_the_results": {"notes": ["The parameters are for atoms at rest. Velocities are for the γ ray of 73 keV. The splitting has the sign of eQVzz, for the ground level's tabulated quadrupole moment Q of +751 mb (Stone, IAEA, INDC(NDS)-0833, 2021).", "At Ir the calculation gives a contact hyperfine field of −28.5 T, counted as positive along the crystal's net spin moment.", "By Löwdin's projections in the DFT code, Ir's d orbitals hold 8.06 electrons, and dxy + dx²−y² − (dxz + dyz)/2 − dz² is +0.25, with z along the axis of Vzz. These counts move charge from anions to cations, so they compare only between sites with like neighbours, and to about 0.03 electron. A positive imbalance makes Vzz more positive, but uneven p orbitals, which aren't counted, often outweigh it.", "The isomer shift is against Ir metal, from the density at the nucleus by a straight line that is fitted to the measured shifts of 7 sites. So few sites make the known error itself unsure, and five of them are complex ions, which we calculated in salts of our own choice."]}, "run_times": {"this_property": ["r²SCAN single point with electric field gradients (4 atoms, 21,296 k-points, spin-polarised): 3.0 min on 16 vCPUs (Intel Xeon).", "r²SCAN single point with electric field gradients on a coarser k-mesh as a check (4 atoms, 8,192 k-points, spin-polarised): 42 s on 16 vCPUs (Intel Xeon).", "r²SCAN single point (4 atoms, 4,394 k-points, spin-polarised): 50 s on 16 vCPUs (AMD EPYC).", "Together these used 72 vCPU-minutes."]}}